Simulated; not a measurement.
{"formula": "Sr3InO", "space_group": "P6_3/mmc", "property": "plasma frequency and Fermi velocity", "method": {"name": "r²SCAN+rVV10", "program": "The DFT code and BoltzTraP2 26.3.1", "known_error": "In our tests on 28 metals, its plasma frequencies missed the measured ones by 13% in the median and were mostly too high, most of all in the magnets Fe and FeSn, at 1.7 and 2.6 times the measured."}, "notes": ["BoltzTraP2 interpolated the bands from 1492 irreducible k-points. The sums over the Fermi surface are at 300 K, without spin–orbit coupling. The plasma frequency is Drude's, unscreened. All electrons are taken to have one mean free path λ, which isn't calculated. Correlations that make electrons heavier are left out.", "These are the figures of the magnetic order that is given, and can change much with that order.", "The remaining notes are on the crystal's structure and ground state.", "r²SCAN+rVV10 can give a metal moments that are too large, or that the real one lacks, and can choose the wrong order."], "structure": {"cell": {"a": 7.335, "c": 6.153}, "sites": [["Sr", "6h", 0.8407, 0.6814, 0.25], ["In", "2c", "1/3", "2/3", 0.25], ["O", "2a", 0, 0, 0]], "relaxed_in": "r²SCAN+rVV10", "starting_structure": "a calculated one from the Alexandria database"}, "values": {"plasma_frequency_eV": 2.04, "rms_fermi_velocity_1e5_m_per_s": 3.36, "resistivity_times_mean_free_path_1e-16_ohm_m2": 42.9, "lowest_plasma_frequency_eV": 1.81, "highest_plasma_frequency_eV": 2.45, "resistivity_times_mean_free_path_along_best_axis_1e-16_ohm_m2": 31.4, "resistivity_times_mean_free_path_along_worst_axis_1e-16_ohm_m2": 52.5, "spin_polarisation_of_current_percent": -57}, "ground_state": {"method": "r²SCAN+rVV10", "program": "dft", "energy_above_hull_meV_per_atom": 21, "magnetic_order": "ferromagnetic"}, "notes_on_the_results": {"notes": ["The plasma frequency is 1.81 eV in the ab plane and 2.45 along c, with a root mean square of 2.04.", "The resistivity times λ is 52.5 × 10⁻¹⁶ Ω m² in the ab plane and 31.4 along c, with a harmonic mean of 42.9.", "The mean plasma frequency is 0.94 eV for the majority spin and 1.81 eV for the minority spin, which add in squares. In these sums the two spins have 0.14 and 0.27 states per eV and atom, with root-mean-square velocities of 2.68 and 3.65 × 10⁵ m/s. With one relaxation time, the current's spin polarisation is 57%, in favour of the minority spin.", "The remaining notes are on the crystal's structure and ground state.", "The crystal's relaxation began in space group C2/m with 10 atoms in the primitive cell, and ended within 0.03 Å of the higher symmetry of space group P6_3/mmc.", "The crystal lies 21 meV per atom above another structure of this formula, one from OQMD in space group Pm-3m."]}, "run_times": {"this_property": ["r²SCAN+rVV10 single point with band energies, 8 runs (10 atoms, 384 k-points, spin-polarised): from 37 s (bands at 78 k-points) to 64 s (bands at 746 k-points) on 16 vCPUs (AMD EPYC), summing to 6.6 min.", "BoltzTraP2, band interpolation and Boltzmann transport, 4 runs (10 atoms, 9 bands): from 3 s (78 irreducible k-points) to 10 s (1,492 irreducible k-points) on 4 vCPUs (Intel Xeon), summing to 20 s.", "Together these used 1.8 vCPU-hours."]}}